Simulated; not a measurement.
{"formula": "NbVO4", "space_group": "I4_1/a", "property": "relaxed structure and formation energy", "method": {"name": "r²SCAN+U (U = 1 eV on V)", "program": "dft", "known_error": "On oxides and halides with a U in our tests, it missed measured formation enthalpies by 0.03 eV per atom and volumes by 1% on average. Its competing phases and elements may have used any of our builds. Put on one zero, their energies agreed within 0.13 meV per atom in nine of ten, but about one magnetic run in fifty ended in another state."}, "notes": ["The hull is built from a list of measured and predicted phases of these elements, in the same method. Most of those were relaxed by a learned potential and then loosely by DFT, which in a few left the potential's cell as it was.", "The energies of the metals with a U, and of O₂, F₂ and Cl₂, each have a shift that is fitted to measured formation enthalpies.", "The formation energy is relative to bcc Nb, V's fitted energy and O₂'s fitted energy.", "In our tests on oxides, the gap in r²SCAN with a U missed measured ones by 0.5 eV on average, and was about as often too wide as too narrow.", "r²SCAN+U can choose the wrong magnetic order, or give one to a crystal that really has none."], "caution": "Some of these results are doubtful; see the notes after them.", "values": {"formation_energy_eV_per_atom": -2.748, "energy_above_hull_meV_per_atom": 86, "band_gap_eV": 1.27, "gap_is_direct": false, "least_direct_gap_eV": 1.54, "density_g_per_cm3": 5.69, "volume_Å3_per_atom": 10.11, "magnetic_order": "ferromagnetic", "kind_of_order_is_decided_in_this_method": true, "net_moment_μB_per_formula_unit": 2.0, "dimensions_of_bonding": 3, "is_polar": false, "nearest_neighbours_Å": {"Nb–O": 1.93, "V–O": 2.0}, "neighbours": {"Nb": "8 O (4 at 1.93 and 4 at 2.39 Å)", "V": "8 O (4 at 2.00 and 4 at 2.33 Å)", "O": "2 Nb at 1.93 and 2.39 Å and 2 V at 2.00 and 2.33 Å"}, "shortest_distances_of_other_pairs_Å": {"Nb–V": 3.44, "Nb–Nb": 3.53, "V–V": 3.53}, "lowest_mixture_of_other_formulas": [{"formula": "Nb2O5", "space_group": "C2/c", "share_of_atoms": 0.583, "formation_energy_eV_per_atom": -2.995, "structure_is_from": "the Materials Project"}, {"formula": "V2O3", "space_group": "C2/c", "share_of_atoms": 0.417, "formation_energy_eV_per_atom": -2.517, "structure_is_from": "the Materials Project"}], "energy_above_that_mixture_meV_per_atom": 47}, "structure": {"origin_choice": 2, "cell": {"a": 4.871, "c": 10.229}, "sites": [["Nb", "4a", 0, 0.25, 0.125], ["V", "4b", 0, 0.25, 0.625], ["O", "16f", 0.2613, 0.001, 0.2827]], "relaxed_in": "r²SCAN+U (U = 1 eV on V)", "before_relaxation": {"source": "a calculated one from the Materials Project", "space_group": "I4_1/a", "origin_choice": 2, "cell": {"a": 4.96, "c": 10.397}, "sites": [["Nb", "4a", 0, 0.25, 0.125], ["V", "4b", 0, 0.25, 0.625], ["O", "16f", 0.2346, 0.0139, 0.2856]]}}, "notes_on_the_results": {"notes": ["DFT reaches this structure both by itself and after a learned potential has taken the relaxation's first steps. No distortion of lower symmetry was looked for, except any that an order of spins or orbitals brings, so the crystal may be unstable against one.", "Through its 8 O, Nb shares edges with 4 Nb and 8 V. Through its 8 O, V shares edges with 8 Nb and 4 V.", "The crystal lies 86 meV per atom above another structure of this formula, one from OQMD in space group C2/m. That structure has a formation energy of −2.834 eV per atom and 12.8 Å³ per atom, and is listed with 12 atoms in its primitive cell. On its own mesh of k-points, that structure's gap is 1.5 eV in r²SCAN+U (a full calculation may find another magnetic order, and a gap that differs by about 1 eV).", "The gap depends on the magnetic order: on the k-points of the final runs in r²SCAN+U, an order with opposed spins at +2.4 meV per V has a gap about 0.3 eV wider than the given order's.", "Occupations of the d shells' natural orbitals, out of 1 for each spin, with U = 1 eV on V: V, majority 0.98 × 2, 0.22, 0.20 × 2 and minority 0.18, 0.15 × 2, 0.07 × 2.", "The electrons with a U may settle in several states, and this is the lowest that a search found in this cell.", "The band gap is indirect, from a point near k = (0.53, 0.09, 0.01) to a point near k = (0.53, 0.46, 0.01). Both edges of the gap belong to the majority spin. The least direct gap within one spin lies at a point near k = (0.53, 0.34, 0). Here k is in the reciprocal axes of the conventional cell."]}, "run_times": {"relaxation_and_ground_state": ["The learned potential PET-OMat, first guess at the structure, which DFT may not use (12 atoms): 11 s on 4 vCPUs (AMD EPYC).", "r²SCAN+U single point, 10 runs (12 atoms): from 5 s (75 k-points, spin-polarised) to 9 s (128 k-points, spin-polarised, light settings) on 4 vCPUs (AMD EPYC), summing to 64 s.", "r²SCAN+U single point, 7 runs (spin-polarised): from 7 s (12 atoms, 432 k-points) to 28 s (24 atoms, 256 k-points) on 16 vCPUs (AMD EPYC), summing to 1.7 min.", "r²SCAN+U search for the lowest filling of the orbitals, 3 runs (12 atoms, spin-polarised, light settings): from 5 s (3×3×3 k-mesh) to 6 s (16 k-points) on 4 vCPUs (AMD EPYC), summing to 17 s.", "r²SCAN+U relaxation, 2 runs (12 atoms, spin-polarised): 17 s (4×4×4 k-mesh, 7 steps) and 18 s (75 k-points, 8 steps) on 4 vCPUs (AMD EPYC).", "r²SCAN+U single point with band energies, 3 runs (12 atoms, 8×8×8 k-mesh, spin-polarised): from 11 s (bands at 30 k-points) to 14 s (bands at 40 k-points) on 16 vCPUs (AMD EPYC), summing to 37 s.", "Together these used 45 vCPU-minutes."]}}